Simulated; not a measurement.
{"material": "amorphous SiO₂/largely crystalline HfO₂ with an oxide layer of 50% Dy and 50% Ga", "family": "dipole layers between amorphous silica and largely crystalline hafnia", "design": {"dopant": "Ga", "codopant": "Dy", "share": 50}, "added_cations_1e14_per_cm2": {"Dy": 3.63, "Ga": 3.63}, "method": "Learned potentials made this structure. NEP89 quenched the two films, and PET-MAD relaxed them, and then, with every mass set to 25 u, melted the middle of the stack at 5000 K, held it at 3200 K for 4.5 ps, cooled it to 1400 K in 9 ps and then to 100 K, and relaxed it. r²SCAN in our DFT code at 500 eV (PAW, Γ point, dipole correction) then relaxed it for up to 12 steps, towards 0.12 eV/Å. Atoms tagged 0 stayed where the potentials put them, and those tagged 2 moved as one body. The undoped stacks' and crystalline oxides' values were calculated beforehand in our DFT code, with the same PAW files. A threshold shift is the vacuum step of a blank, which is the same stack with a layer of HfO₂, less this stack's. The learned potential is poor for open 4f shells, so it melted Y in place of Dy, and only the DFT relaxation tells the two apart. There Dy is trivalent, with its 4f electrons held in the core, so their levels are left out of the gap.", "check_against_measurements": "This method missed its check: for six elements, differences between mean shifts were 0.32 V off, where 0.25 was allowed and predicting no change gives 0.44. That supports a large change's direction, and not its size. The other quantities are unchecked. Measured with Dy alone, in other stacks: about −0.25 V from a 1 nm cap, of which an unknown share reached the interface (Van Elshocht et al., Journal of Vacuum Science and Technology B 27, 209, 2009). No measured shift was compared for Ga.", "limits": "There is no silicon channel, gate metal or fixed charge, and the layer was put at the interface by hand. The potentials have no explicit long-range electrostatics. PET-MAD's energies favour large dipoles more than r²SCAN's do, so it probably exaggerates differences between layers. The slab's free faces can set its gap. The melt's height is fixed by an assumed volume for each oxide, which the added thickness mostly repeats.", "note": "This is one small glass. Its step scatters from glass to glass by 0.6 to 1.2 V, depending on the layer, so only the mean of many is a prediction. A state's shares are as our DFT code divides it among the atoms, and another division would give other shares.", "caution": "Some of these results are doubtful; see the notes after them.", "zero_of_the_shifts": "The blank only adds HfO₂ to HfO₂, which should shift nothing, yet its vacuum step lies 0.26 ± 0.05 V from that of the stack with no layer, for an unknown cause. So the zero of these shifts is unsure by about that much, and those from the blank were mostly more negative than the measured ones. This layer's mean shift is negative from the blank and positive from the stack with no layer, so the calculation doesn't show which way it moves a threshold.", "threshold_shift_of_all_cells_V": {"mean": -0.204, "standard_error": 0.069, "cells": 127, "mean_from_the_stack_with_no_layer": 0.061}, "r2SCAN": {"vacuum_step_hafnia_less_silica_eV": -0.785, "slab_gap_eV": 4.37, "highest_filled_state_shares": {"O": 0.96, "Si": 0.02, "Hf": 0.01, "Ga": 0.0, "Dy": 0.01}, "lowest_empty_state_shares": {"O": 0.42, "Si": 0.0, "Hf": 0.56, "Ga": 0.02, "Dy": 0.01}, "threshold_shift_V": 0.011, "largest_force_left_eV_per_angstrom": 0.09, "dopants": {"Dy": {"effective_coordination_number": 4.83, "oxygen_bond_angstrom": 2.252, "share_of_its_oxygens_on_Si": 0.31, "share_of_its_oxygens_on_Hf": 0.56}, "Ga": {"effective_coordination_number": 4.3, "oxygen_bond_angstrom": 1.878, "share_of_its_oxygens_on_Si": 0.19, "share_of_its_oxygens_on_Hf": 0.75}}, "Si_O_Si_bridges": 44, "oxygens_on_one_Si": 8, "O_O_bonds": 0}, "structure_from_the_learned_potentials": {"cell_angstrom": [10.5, 10.5, 29.0], "elements": "O O O O O O Si O O O O Si O Si O O O O O O Si Si O O O Si O O Si Si O O Si O O O Si Si O O O Si O Si O Si O O O O O Si Si Si O O Si Si O Si O Si O Si O O O Si O O O Si O O O Hf O O O Hf Hf Hf O O O Hf Hf O O O O O O O O O O O Hf O O Hf O Hf O Hf O O Hf Hf O O Hf O O Hf Hf Hf O O O O O Hf Hf Hf O O O O O O Hf O O O Hf Hf O O Hf Hf O O O O O Ga O O Ga Dy Dy Dy O O Ga O O O O O Dy Ga", "tags": "10001101011011010100010001101011110100110100101110011000110110110010001012112222121121221212222111111221211221212112211222212111121221121112221211111111111111111111", "positions_angstrom": [[8.933, 7.256, 12.387], [0.661, 9.747, 8.29], [6.392, 0.08, 6.026], [7.056, 6.276, 7.915], [9.505, 0.9, 11.855], [6.728, 4.301, 9.864], [3.548, 4.322, 8.537], [0.236, 9.163, 13.009], [1.014, 5.761, 5.667], [2.004, 8.045, 9.471], [5.84, 9.141, 13.341], [2.032, 4.522, 5.966], [4.805, 6.896, 11.934], [6.569, 9.328, 10.055], [0.21, 8.219, 6.172], [8.771, 2.031, 9.562], [8.786, 9.761, 7.015], [3.775, 5.356, 9.793], [6.623, 9.384, 8.44], [3.448, 2.837, 9.184], [7.683, 5.137, 8.846], [4.758, 8.558, 12.243], [4.848, 4.446, 7.568], [6.923, 8.059, 6.09], [3.56, 4.6, 5.315], [0.69, 7.032, 9.482], [5.114, 4.202, 11.803], [0.083, 6.417, 8.079], [1.802, 9.689, 9.422], [8.781, 2.547, 8.04], [7.333, 7.986, 10.496], [2.839, 5.219, 12.282], [10.186, 7.638, 13.331], [3.345, 9.013, 12.826], [0.452, 0.403, 5.912], [0.544, 3.939, 12.402], [10.4, 6.648, 6.469], [6.131, 1.59, 6.593], [0.986, 5.777, 10.472], [4.705, 4.98, 15.27], [1.228, 3.154, 5.517], [1.247, 5.331, 12.013], [7.602, 1.926, 7.152], [0.953, 1.858, 6.478], [10.017, 7.953, 10.155], [5.069, 4.354, 5.961], [8.647, 5.828, 9.983], [5.124, 9.227, 10.776], [7.307, 2.486, 11.694], [2.431, 1.623, 7.088], [10.278, 2.245, 7.533], [0.361, 0.045, 12.125], [8.231, 1.394, 10.943], [3.51, 1.493, 8.28], [5.62, 2.829, 5.641], [5.017, 1.381, 7.746], [6.839, 9.165, 14.667], [6.724, 4.014, 11.506], [8.871, 6.285, 5.982], [4.175, 5.467, 11.396], [1.298, 0.945, 13.123], [7.275, 6.494, 6.324], [6.371, 9.923, 16.069], [8.698, 7.227, 10.782], [2.263, 4.556, 7.578], [8.531, 4.134, 7.908], [7.354, 0.104, 10.617], [10.399, 9.663, 6.845], [6.222, 5.468, 5.569], [3.064, 0.186, 9.089], [1.167, 10.267, 10.778], [7.186, 9.444, 6.905], [0.391, 1.578, 20.033], [3.972, 10.216, 23.673], [0.674, 4.979, 16.167], [9.259, 7.67, 19.447], [9.208, 2.57, 21.672], [7.468, 7.776, 23.628], [7.474, 10.219, 23.676], [5.719, 3.818, 23.256], [5.725, 2.55, 19.504], [7.471, 1.159, 22.151], [2.286, 3.06, 14.856], [10.146, 7.486, 17.525], [3.97, 2.524, 23.623], [0.056, 0.456, 18.231], [3.974, 6.404, 22.15], [9.221, 0.04, 21.862], [8.107, 10.182, 14.296], [3.969, 4.967, 23.681], [10.02, 2.607, 17.815], [2.214, 2.564, 21.67], [0.474, 4.963, 23.685], [9.216, 7.818, 21.67], [5.723, 0.041, 21.858], [7.083, 1.02, 19.81], [7.446, 6.525, 20.023], [4.988, 9.39, 18.68], [2.334, 2.864, 19.622], [9.957, 9.485, 19.345], [0.57, 10.235, 16.337], [5.724, 9.069, 23.248], [5.717, 2.567, 21.668], [5.772, 7.773, 19.553], [7.469, 4.968, 23.685], [9.64, 3.39, 19.639], [8.62, 0.558, 17.26], [0.464, 2.521, 23.626], [9.218, 3.818, 23.26], [6.841, 10.39, 18.003], [5.723, 5.288, 21.866], [3.876, 1.34, 19.926], [7.471, 6.407, 22.156], [7.485, 8.624, 18.719], [0.912, 4.195, 19.749], [2.225, 9.066, 23.248], [0.475, 6.401, 22.153], [1.154, 3.066, 16.53], [5.58, 6.376, 18.138], [2.23, 7.813, 21.664], [7.464, 2.525, 23.628], [3.978, 7.774, 23.621], [9.222, 5.291, 21.873], [2.218, 7.583, 19.383], [3.971, 1.155, 22.148], [8.411, 1.31, 15.377], [0.517, 6.84, 20.067], [3.58, 0.571, 16.043], [5.361, 1.387, 17.812], [0.48, 7.772, 23.62], [7.514, 3.648, 19.595], [2.223, 5.286, 21.863], [9.222, 9.07, 23.253], [1.914, 1.59, 17.975], [2.943, 3.811, 17.348], [0.472, 10.213, 23.679], [7.21, 5.153, 18.276], [3.57, 0.234, 18.008], [3.968, 6.873, 20.084], [2.219, 0.038, 21.859], [0.47, 1.153, 22.153], [2.22, 3.817, 23.256], [2.148, 9.41, 18.631], [5.724, 7.816, 21.664], [9.849, 7.539, 14.897], [2.085, 7.996, 15.488], [7.416, 4.939, 12.599], [0.389, 8.433, 16.131], [2.796, 6.435, 17.805], [7.999, 5.282, 16.393], [9.712, 5.807, 16.837], [6.733, 5.587, 14.548], [2.469, 9.945, 14.522], [2.705, 5.872, 15.606], [4.031, 3.984, 19.8], [7.038, 7.61, 14.958], [0.923, 2.688, 13.634], [10.167, 2.357, 15.027], [5.658, 3.879, 17.811], [6.864, 2.468, 15.307], [9.258, 5.314, 18.64], [0.85, 6.537, 13.039], [4.776, 2.802, 15.963], [4.083, 5.125, 18.311]]}, "structure_after_r2SCAN": {"cell_angstrom": [10.5, 10.5, 29.0], "elements": "O O O O O O Si O O O O Si O Si O O O O O O Si Si O O O Si O O Si Si O O Si O O O Si Si O O O Si O Si O Si O O O O O Si Si Si O O Si Si O Si O Si O Si O O O Si O O O Si O O O Hf O O O Hf Hf Hf O O O Hf Hf O O O O O O O O O O O Hf O O Hf O Hf O Hf O O Hf Hf O O Hf O O Hf Hf Hf O O O O O Hf Hf Hf O O O O O O Hf O O O Hf Hf O O Hf Hf O O O O O Ga O O Ga Dy Dy Dy O O Ga O O O O O Dy Ga", "tags": "10001101011011010100010001101011110100110100101110011000110110110010001012112222121121221212222111111221211221212112211222212111121221121112221211111111111111111111", "positions_angstrom": [[8.935, 7.122, 12.308], [0.661, 9.747, 8.29], [6.392, 0.08, 6.026], [7.056, 6.276, 7.915], [9.335, 0.696, 11.723], [6.7, 4.282, 9.817], [3.548, 4.322, 8.537], [0.154, 9.037, 12.911], [1.014, 5.761, 5.667], [2.016, 8.045, 9.429], [5.461, 9.247, 13.143], [2.032, 4.522, 5.966], [4.74, 6.785, 11.963], [6.454, 9.299, 10.028], [0.21, 8.219, 6.172], [8.699, 1.964, 9.534], [8.786, 9.761, 7.015], [3.745, 5.358, 9.783], [6.623, 9.384, 8.44], [3.448, 2.837, 9.184], [7.683, 5.137, 8.846], [4.525, 8.466, 12.054], [4.848, 4.446, 7.568], [6.923, 8.059, 6.09], [3.56, 4.6, 5.315], [0.681, 7.075, 9.45], [5.069, 4.123, 11.763], [0.083, 6.417, 8.079], [1.813, 9.682, 9.4], [8.781, 2.547, 8.04], [7.332, 8.06, 10.55], [2.752, 5.092, 12.234], [10.133, 7.512, 13.28], [3.039, 8.818, 12.477], [0.452, 0.403, 5.912], [0.404, 3.854, 12.093], [10.4, 6.648, 6.469], [6.131, 1.59, 6.593], [0.966, 5.835, 10.439], [4.38, 4.998, 14.976], [1.228, 3.154, 5.517], [1.168, 5.244, 11.916], [7.602, 1.926, 7.152], [0.953, 1.858, 6.478], [9.982, 7.984, 10.099], [5.069, 4.354, 5.961], [8.629, 5.842, 9.954], [4.962, 9.018, 10.569], [7.298, 2.484, 11.688], [2.431, 1.623, 7.088], [10.278, 2.245, 7.533], [0.219, -0.078, 12.019], [8.086, 1.33, 10.884], [3.51, 1.493, 8.28], [5.62, 2.829, 5.641], [5.017, 1.381, 7.746], [6.569, 9.24, 14.376], [6.687, 3.984, 11.448], [8.871, 6.285, 5.982], [4.107, 5.374, 11.385], [1.118, 0.874, 12.99], [7.275, 6.494, 6.324], [6.062, 9.96, 15.752], [8.676, 7.24, 10.731], [2.263, 4.556, 7.578], [8.531, 4.134, 7.908], [7.015, 0.181, 10.609], [10.399, 9.663, 6.845], [6.222, 5.468, 5.569], [3.064, 0.186, 9.089], [1.113, 10.236, 10.721], [7.186, 9.444, 6.905], [0.016, 1.605, 19.632], [3.621, 10.224, 23.26], [0.376, 4.976, 15.859], [8.933, 7.677, 19.09], [8.857, 2.578, 21.259], [7.117, 7.784, 23.215], [7.123, 10.227, 23.263], [5.368, 3.825, 22.843], [5.419, 2.597, 19.109], [7.12, 1.167, 21.738], [2.017, 3.145, 14.565], [10.093, 7.478, 17.311], [3.619, 2.531, 23.21], [-0.287, 0.473, 17.864], [3.623, 6.411, 21.737], [8.87, 0.047, 21.449], [7.813, 10.247, 13.957], [3.618, 4.974, 23.268], [9.646, 2.618, 17.41], [1.863, 2.571, 21.258], [0.123, 4.971, 23.273], [8.865, 7.825, 21.257], [5.372, 0.048, 21.446], [6.782, 1.055, 19.45], [7.089, 6.521, 19.615], [4.7, 9.43, 18.316], [2.049, 2.91, 19.212], [9.643, 9.491, 18.971], [0.322, 10.28, 15.985], [5.373, 9.076, 22.835], [5.366, 2.575, 21.255], [5.422, 7.769, 19.14], [7.118, 4.976, 23.272], [9.315, 3.413, 19.234], [8.315, 0.543, 16.894], [0.113, 2.529, 23.213], [8.867, 3.826, 22.847], [6.539, 10.414, 17.68], [5.372, 5.296, 21.453], [3.54, 1.353, 19.528], [7.12, 6.414, 21.743], [7.17, 8.622, 18.337], [0.599, 4.204, 19.268], [1.874, 9.073, 22.836], [0.124, 6.408, 21.74], [0.832, 3.088, 16.226], [5.262, 6.404, 17.698], [1.879, 7.82, 21.251], [7.113, 2.533, 23.216], [3.627, 7.782, 23.208], [8.872, 5.299, 21.46], [1.839, 7.49, 18.915], [3.62, 1.162, 21.735], [8.129, 1.366, 15.047], [0.165, 6.806, 19.716], [3.322, 0.621, 15.717], [5.062, 1.417, 17.458], [0.129, 7.779, 23.207], [7.203, 3.678, 19.177], [1.872, 5.293, 21.45], [8.871, 9.078, 22.84], [1.568, 1.57, 17.632], [2.645, 3.722, 17.062], [0.121, 10.22, 23.266], [6.908, 5.196, 17.873], [3.253, 0.242, 17.684], [3.614, 6.882, 19.655], [1.868, 0.045, 21.447], [0.119, 1.161, 21.74], [1.869, 3.825, 22.843], [1.872, 9.326, 18.181], [5.373, 7.824, 21.251], [9.704, 7.446, 14.822], [1.918, 8.013, 15.194], [7.368, 4.966, 12.476], [0.304, 8.481, 15.967], [2.472, 6.361, 17.366], [7.711, 5.386, 16.002], [9.439, 5.939, 16.408], [6.384, 5.673, 14.257], [2.35, 9.894, 14.235], [2.365, 5.826, 15.137], [3.753, 4.019, 19.414], [6.846, 7.688, 14.578], [0.7, 2.631, 13.374], [9.892, 2.368, 14.687], [5.36, 3.904, 17.408], [6.574, 2.489, 14.988], [8.936, 5.38, 18.226], [0.798, 6.362, 13.078], [4.468, 2.777, 15.62], [3.798, 5.118, 17.857]]}, "notes_on_the_results": {"known_limit": "Where our DFT code holds a lanthanide's 4f shell in the core, it uses pslibrary's PAW files with an added f projector. That projector was set by agreement with VASP, so a repeat in VASP isn't wholly independent. "}, "run_times": ["melt and quench of 2 cells with the learned potential PET-MAD, 64 runs (164 atoms): 2,379 to 7,115 s each on 4 vCPUs (AMD EPYC, Intel Xeon).", "r²SCAN relaxation in our DFT code, 128 runs (164 atoms): 133 to 1,207 s each on 16 vCPUs (AMD EPYC, Intel Xeon).", "HSE06 single point in our DFT code, 4 runs (164 atoms): 446 to 975 s each on 16 vCPUs (AMD EPYC, Intel Xeon)."]}